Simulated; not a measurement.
{"formula": "Na2ZnB2O5", "space_group": "C2/c", "property": "refractive index and optical absorption", "method": {"name": "r²SCAN by independent particles, moved to HSE06's gap, without excitons, local fields, phonons or spin–orbit coupling", "program": "dft", "known_error": "In our tests on 54 crystals with direct gaps over 1.2 eV, it missed the refractive index measured below the gap by 3% on average, while Abbe numbers were about a quarter too high, and absorption near the edge was often only half the measured."}, "notes": ["The remaining notes are on the crystal's structure and ground state.", "The gap in r²SCAN is typically 20 to 30% too narrow, by our tests."], "structure": {"cell": {"a": 5.892, "b": 8.914, "c": 9.309, "beta": 96.92}, "sites": [["Na", "8f", 0.0128, 0.2106, 0.0693], ["Zn", "4e", 0, 0.7829, 0.25], ["B", "8f", 0.1609, 0.5011, 0.6659], ["O", "4e", 0, 0.4346, 0.25], ["O", "8f", 0.1712, 0.3518, 0.6409], ["O", "8f", 0.1958, 0.1, 0.8898]], "relaxed_in": "r²SCAN", "starting_structure": "a calculated one from the Open Quantum Materials Database"}, "values": {"refractive_index_at_long_wavelengths": 1.55, "electronic_permittivity": 2.39, "refractive_index_at_589_nm": 1.56, "refractive_index_at_589_nm_by_polarisation": {"at 42° from c": 1.52, "at 35° from a": 1.57, "along b": 1.59}, "birefringence_at_long_wavelengths": 0.074, "birefringence_at_589_nm": 0.077, "abbe_number": 60, "onset_of_direct_absorption_at_1_per_μm_eV": 5.66, "onset_above_band_gap_eV": 0.32, "onset_of_direct_absorption_at_10_per_μm_eV": 7.16, "direct_absorption_at_589_nm_per_μm": 0, "efficiency_of_an_ideal_solar_cell_0.5_μm_thick_by_direct_absorption_percent": 0.0}, "ground_state": {"method": "r²SCAN", "program": "dft", "energy_above_hull_meV_per_atom": 16, "magnetic_order": "none"}, "notes_on_the_results": {"notes": ["Every transition is moved up by 1.30 eV, which makes the least direct gap 5.35 eV, as in HSE06. That is also its band gap, to within 0.02 eV.", "The transition across r²SCAN's least direct gap, at Γ, is weak: its Kane energy 2|p|²/m is 0.47 eV, as a mean over polarisations. No transition at that point up to 3.0 eV higher has a mean Kane energy of 1 eV.", "Direct absorption that is under 1 per μm, but can still matter in a thick piece, begins at the least direct gap of 5.35 eV.", "Some polarisation reaches 1 per μm at 5.39 eV, and at 6.24 eV all of them do, a spread of 0.84 eV. The first polarisation lies along b and the last at 34° from c, 90° apart.", "Up to 12 eV, the mean ε₂, smoothed by 0.1 eV, has a peak of 2.8 at 9.9 eV.", "The onsets share the error of HSE06's gap. In our tests on crystals other than halides to which it gave 4 to 6 eV, HSE06 missed 14 measured band gaps by 0.4 eV on average, nearly always too narrow, and 28 edges of absorption by as much, either way."]}, "run_times": {"this_property": ["HSE06 single point with band energies (20 atoms, 30 k-points, bands at 5 k-points): 18 s on 16 vCPUs (Intel Xeon).", "r²SCAN single point with independent-particle optics (20 atoms, 75 k-points, 121 bands, k·p interpolation between the k-points): 95 s on 4 vCPUs (Intel Xeon).", "r²SCAN single point with independent-particle optics (20 atoms, 75 k-points, 1 k-point for the optics, 33 empty bands): 36 s on 4 vCPUs (Intel Xeon).", "Together these used 14 vCPU-minutes."]}}